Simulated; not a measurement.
{"formula": "Nb3O7F", "space_group": "Cmmm", "property": "band gap under pressure", "method": {"name": "r²SCAN, from cells of slightly less and more volume with the shape and atoms relaxed, at 0 K", "program": "dft", "known_error": "In our tests of r²SCAN on nine mostly stiff crystals without moments, the gap's dE/d ln V was on average 1.0 eV from the measured one and its dE/dP 7 meV per GPa, though a soft crystal's error per GPa can be many times that."}, "notes": ["The remaining notes are on the crystal's structure and ground state.", "The gap in r²SCAN is typically 20 to 30% too narrow, by our tests."], "caution": "Some of these results are doubtful; see the notes after them.", "structure": {"cell": {"a": 6.457, "b": 10.72, "c": 3.84}, "sites": [["Nb", "2a", 0, 0, 0], ["Nb", "4i", 0, 0.3017, 0], ["O", "2d", 0, 0, 0.5], ["O", "4j", 0, 0.315, 0.5], ["O", "8p", 0.1911, 0.1462, 0], ["F", "2b", 0.5, 0, 0]], "relaxed_in": "r²SCAN", "starting_structure": "a calculated one from the Materials Project"}, "values": {"gap_slope_with_pressure_meV_per_GPa": 9.5, "gap_slope_with_log_volume_eV": -2.23, "least_direct_gap_slope_with_log_volume_eV": -3.26, "hydrostatic_bulk_modulus_GPa": 235}, "ground_state": {"method": "r²SCAN", "program": "dft", "energy_above_hull_meV_per_atom": 16, "band_gap_eV": 2.06, "magnetic_order": "none"}, "notes_on_the_results": {"notes": ["With 2% less and more volume (steps of 0.02 in ln V), and the shape and atoms relaxed, the pressure changes by +4.92 and −4.50 GPa, which is a bulk modulus of 235 GPa. Each 1% of volume changes a by 0.39%, b by 0.34% and c by 0.27%.", "The r²SCAN gap changes by +45 meV when squeezed and by −44 meV when stretched, so dE/d ln V is −2.23 eV and dE/dP is 9.5 meV per GPa.", "The least direct gap changes by +66 meV when squeezed and by −65 meV when stretched, so its dE/d ln V is −3.26 eV and its dE/dP is 13.9 meV per GPa.", "A small strain leads to a lower energy, so the structure may be unstable, and these results are for it with its symmetry kept.", "The remaining notes are on the crystal's structure and ground state.", "Another structure of this formula, one built by analogy with a form of Np₃O₇F, in space group Cm, lies 15 meV per atom below the crystal."]}, "run_times": {"this_property": ["r²SCAN relaxation in a fixed cell, 6 runs (11 atoms, 288 k-points): from 8 s to 13 s (both of those: 4 steps) on 16 vCPUs (Intel Xeon), summing to 62 s.", "r²SCAN single point with band energies, 3 runs (11 atoms, 72 k-points, bands at 45 k-points): 9 s each on 4 vCPUs (Intel Xeon), summing to 27 s.", "Together these used 18 vCPU-minutes."]}}